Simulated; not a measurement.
{"formula": "KInAl2Cl8", "space_group": "R-3", "property": "Bader charges", "method": {"name": "r²SCAN+rVV10, with Bader's analysis of the density", "program": "our DFT code", "known_error": "In our tests on over 100 crystals, our DFT code's and VASP's mean charges of an element differed by 0.01 e in the median, and by about 0.3 e at most, in perchlorates, where our DFT code's match a calculation with all the electrons."}, "notes": ["A Bader charge is not an oxidation state: in a salt it's usually smaller, and in an alloy it also counts how the atoms share the space.", "Our own script averages the atoms' charges, and gives any maximum of the density on a bond between two like atoms of a non-metal or metalloid to those atoms.", "The remaining notes are on the crystal's structure and ground state.", "The gap of a halide in r²SCAN+rVV10 is typically 25 to 35% too narrow, by our tests."], "structure": {"cell": {"a": 6.7, "c": 26}, "sites": [["K", "3a", 0, 0, 0], ["In", "3b", 0, 0, 0.5], ["Al", "6c", 0, 0, 0.2607], ["Cl", "6c", 0, 0, 0.3429], ["Cl", "18f", -0.0011, 0.4155, 0.4338]], "relaxed_in": "r²SCAN+rVV10", "starting_structure": "a calculated one from the Alexandria database"}, "values": {"mean_charges_e": {"K": 0.9, "In": 0.86, "Al": 2.46, "Cl": -0.83}, "mean_basin_volumes_Å3": {"K": 23.0, "In": 32.7, "Al": 4.5, "Cl": 34.0}}, "ground_state": {"method": "r²SCAN+rVV10", "program": "our DFT code", "energy_above_hull_meV_per_atom": 15, "magnetic_order": "none"}, "run_times": {"this_property": ["Our DFT code, r²SCAN+rVV10 single point with Bader charges (12 atoms, 196 k-points): 6 s on 16 vCPUs (AMD EPYC)."]}}